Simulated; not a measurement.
{"formula": "Co23B6", "space_group": "Fm-3m", "property": "lattice thermal conductivity", "of": {"temperature_K": 300}, "method": {"name": "the phonons' Boltzmann equation with three-phonon, four-phonon and isotope scattering but none by electrons or spins, and wave-like tunnelling between branches, on forces from r²SCAN", "program": "The DFT code, phono3py 4.13 and FourPhonon 1.3, with our own scripts for the force constants", "known_error": "In our test on six metals, against the lattice's part in published calculations that have the electrons' scattering, three came within 15% and three were about 2 to 4 times too high, and four carbides and nitrides that we checked for their high values were 4 to 9 times too high."}, "notes": ["The conductivity is a mean over directions, for the perfect lattice as it is at 0 K, whether or not that survives to this temperature.", "The force constants were fitted to the forces in 28 randomly displaced supercells, without the long-range forces of Born charges, which need a gap.", "The forces are those of the ferromagnetic state that was calculated, at 0 K. Heat that the spins carry is left out, and so is their scattering of phonons. That scattering would lower the lattice's part, above all where the spins are disordered.", "In r²SCAN the crystal has no gap, or one of under 0.1 eV. Heat that electrons carry, which is most of a good metal's, is left out, and so is their scattering of phonons. In our test, InAs, InSb and black phosphorus, whose calculated gaps are under 0.1 eV, came within 13% of their measured conductivities. Cu, TiC and θ-TaN came within 15% of the lattice's part in published calculations that have that scattering, but W was 4 times as high. Al was about 2 to 3.5 times as high as published even without it. TiN, HfN, TaC and NbC, which were checked for their high values, were 4 to 9 times as high as published lattice parts.", "The strongest bonds set the cubic forces' share, which says little of a loosely held atom.", "The carriers' medians are weighted by the heat that each mode carries, and that of the free path needn't be the product of the other two. These medians follow whichever modes still carry the heat, so more scattering can raise them.", "Branches are counted from the lowest at each wavevector.", "The phonons' mesh has 125 wavevectors, and a listed mode's share of the heat is that of all its equivalent wavevectors together. The modes nearest Γ also stand for the longer waves that the mesh misses, so their shares, and those of the lowest frequencies, depend on the mesh.", "Tunnelling between branches is in the conductivity, and is left out of the shares of the heat and of the medians. Tunnelling isn't calculated again for any figure in grains, with one isotope or without four-phonon scattering.", "The grains' walls are taken to scatter every phonon.", "The heat capacity and the diffusivity too are the vibrations' alone.", "The supercells' electrons are smeared by 0.2 eV, which weakens any anomaly that comes from the Fermi surface.", "Wavevectors q are in the reciprocal axes of the conventional cell.", "The remaining notes are on the crystal's structure and ground state.", "r²SCAN puts the magnetic metals Cr, Fe and Co too low in energy beside many of their compounds, so one that has been made can seem unstable, most of all where that element is among its competing phases.", "r²SCAN can give a metal moments that are too large, or that the real one lacks, and can choose the wrong order."], "values": {"conductivity_W_per_m_K": 6.4, "isotopically_pure_conductivity_W_per_m_K": 6.4, "conductivity_in_100_nm_grains_W_per_m_K": 4.5, "lattice_thermal_diffusivity_mm2_per_s": 1.7, "isochoric_heat_capacity_MJ_per_m3_K": 3.66, "heat_carriers": {"median_free_path_nm": 30, "median_speed_km_per_s": 3.0, "median_lifetime_ps": 11, "percent_of_heat_capacity_that_carries_half_the_heat": 0.58}, "frequency_below_which_heat_is_carried_cm-1": {"50%": 72, "90%": 172}, "percent_of_heat_by_frequency_cm-1": {"0 to 50": 23, "50 to 75": 33, "75 to 100": 18, "100 to 125": 10, "125 to 150": 5, "150 to 175": 2, "175 to 200": 2, "200 to 225": 4, "over 225": 4}, "percent_of_heat_by_branch": {"1": 24, "2": 21, "3": 28, "4": 1, "5": 0, "6": 3, "7 to 87": 23}, "modes_that_carry_the_most_heat": [{"branch": 3, "at": "q = (1/5, 1/5, 1/5)", "equivalent_wavevectors": 8, "frequency_cm-1": 73, "speed_km_per_s": 6.2, "lifetime_ps": 16, "percent_of_heat": 17.2}, {"branch": 3, "at": "q = (2/5, 0, 0)", "equivalent_wavevectors": 6, "frequency_cm-1": 77, "speed_km_per_s": 5.6, "lifetime_ps": 14, "percent_of_heat": 8.9}, {"branch": 2, "at": "q = (1/5, 1/5, 1/5)", "equivalent_wavevectors": 8, "frequency_cm-1": 34, "speed_km_per_s": 3.0, "lifetime_ps": 23, "percent_of_heat": 6.0}, {"branch": 1, "at": "q = (1/5, 1/5, 1/5)", "equivalent_wavevectors": 8, "frequency_cm-1": 34, "speed_km_per_s": 3.0, "lifetime_ps": 23, "percent_of_heat": 6.0}, {"branch": 1, "at": "q = (3/5, 1/5, 1/5)", "equivalent_wavevectors": 24, "frequency_cm-1": 66, "speed_km_per_s": 3.1, "lifetime_ps": 9.3, "percent_of_heat": 5.3}, {"branch": 2, "at": "q = (2/5, 0, 0)", "equivalent_wavevectors": 6, "frequency_cm-1": 46, "speed_km_per_s": 3.4, "lifetime_ps": 19, "percent_of_heat": 4.4}, {"branch": 1, "at": "q = (2/5, 0, 0)", "equivalent_wavevectors": 6, "frequency_cm-1": 46, "speed_km_per_s": 3.4, "lifetime_ps": 19, "percent_of_heat": 4.4}, {"branch": 9, "at": "q = (3/5, 1/5, 1/5)", "equivalent_wavevectors": 24, "frequency_cm-1": 124, "speed_km_per_s": 3.0, "lifetime_ps": 7.3, "percent_of_heat": 4.0}], "heat_capacity_weighted_anharmonic_linewidth_percent_of_frequency": 0.89, "cubic_forces_at_classical_thermal_displacements_percent_of_harmonic": 16, "four_phonon_percent_of_heat_carrying_phonons_scattering": 5, "tunnelling_percent_of_conductivity": 7}, "structure": {"cell": {"a": 10.373}, "sites": [["Co", "4a", 0, 0, 0], ["Co", "8c", 0.25, 0.25, 0.25], ["Co", "32f", 0.3798, 0.3798, 0.3798], ["Co", "48h", 0, 0.1706, 0.1706], ["B", "24e", 0.2759, 0, 0]], "relaxed_in": "r²SCAN", "starting_structure": "a measured one from the Crystallography Open Database"}, "ground_state": {"method": "r²SCAN", "program": "dft", "energy_above_hull_meV_per_atom": 34, "magnetic_order": "ferromagnetic"}, "notes_on_the_results": {"notes": ["The conductivity would be 5% higher without four-phonon scattering, and unchanged in the relaxation-time approximation.", "Our own correction for the longest sound waves, which phono3py's mesh samples poorly, gives 20% of the conductivity.", "A separate calculation of its harmonic spectrum, by frozen waves, found no imaginary mode at its own wavevectors."]}, "run_times": {"this_property": ["Drawing of randomly displaced supercells: 2 s on 4 vCPUs (AMD EPYC).", "r²SCAN single point, 28 runs (spin-polarised): from 3.4 min (87 atoms, 32 k-points) to 39 min (145 atoms, 24 k-points) on 16 vCPUs, summing to 3.6 h.", "r²SCAN single point, 4 runs (spin-polarised): from 6.2 min (116 atoms, 32 k-points) to 12 min (145 atoms, 50 k-points) on 32 vCPUs (AMD EPYC), summing to 34 min.", "phono3py and FourPhonon, phonon Boltzmann transport with three-phonon scattering and randomly sampled four-phonon processes, after a fit of force constants to given forces (29 atoms, 125 three-phonon q-points): 85 s on 16 vCPUs (AMD EPYC).", "Together these used 76 vCPU-hours."]}}